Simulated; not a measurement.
{"reaction": "CaCp2 → CaCp + Cp", "what": "Loss of Cp from bis(cyclopentadienyl)calcium as a radical, in the gas", "ligands": {"Cp": "cyclopentadienyl"}, "about": "Each species is calculated as one uncharged molecule in vacuum, in its lowest form found, whatever its form in a real solid, liquid or vapour. Molecules are chosen to fill series, and some have never been made.", "series": ["Loss of Cp from MCp2 as a radical, in the gas", "Loss of X from CaX2 as a radical, in the gas"], "method": {"program": "The DFT code, in Gaussian basis sets, with all electrons and scalar relativity (X2C).", "structures": "Shapes, conformers and spins were searched with the learned potential OrbMol-v2. The lowest few of each spin were then relaxed in PBE0-D3(BJ), which also gave the harmonic vibrations. That used x2c-TZVPPall on C and H, and the energies' basis on other atoms.", "energies": "Single points on those structures, each with a search for lower electronic states, in x2c-TZVPPall (quadruple zeta from K on) with added diffuse functions, and with no counterpoise correction. Open shells are unrestricted, and so is a singlet where that lowers it. Each species has the spin that is lowest in ωB97M-V, which is the main method. ωB97M(2) is a double hybrid.", "CCSD(T)": "On restricted Hartree–Fock orbitals, in x2c-TZVPPall, plus MP2's change on going to x2c-QZVPPall with added diffuse functions. Hf to Hg instead have cc-pwCVTZ-PP and cc-pwCVQZ-PP, with core potentials. The valence is correlated, with any shells just under it, and the rest is frozen. It isn't extrapolated to a complete basis.", "thermal_terms": "An ideal gas at 1 bar, of rigid rotors with PBE0-D3(BJ)'s unscaled harmonic vibrations. The entropy of modes under about 100 cm⁻¹ is damped by Grimme's formula. Only one conformer counts, so entropies and free energies of floppy molecules are rough. All the methods share these terms, and the spin–orbit shift.", "charges_and_bond_orders": "Intrinsic charges and spin populations come from the DFT code's own form of intrinsic atomic orbitals, and bond orders are Wiberg–Mayer indices in similar orbitals.", "spin_orbit_coupling": "Only degenerate radicals' first-order lowering is counted, from their PBE0 orbitals, or for a free atom from the DFT code's built-in PBE atom."}, "check_against_measurements": "This reaction counts as unchecked, as the check had too few cases like it. On 36 measured main-group bond enthalpies (nearly all to H, halogens or alkyls, and none of them to Ga or In), ωB97M-V is off by a mean of 10 kJ/mol (3.1%), and passes the marks that were set beforehand.", "check_of_the_search": "Of 139 random reactions that were searched again, with 2.5 times the effort and other random starts, 0 of 263 species and 2 of 32 saddles came out over 4 kJ/mol lower. The largest fall in a barrier was 41 kJ/mol (13%). The reaction enthalpies moved by a mean of 0.1 kJ/mol (0.04%). That leaves out 1 whose repeat hadn't ended.", "products_less_reactants": {"enthalpy_at_298_K_kJ_per_mol": {"ωB97M-V": 401.7, "PBE0-D3(BJ)": 383.0, "r²SCAN-D4": 382.3, "ωB97M(2)": 387.9, "CCSD(T)": 396.1}, "agreement": "The 5 values agree on its sign. They span 19 kJ/mol, or 5% of ωB97M-V's.", "its_parts_kJ_per_mol": {"ωB97M-V electronic energy": 412.6, "spin–orbit shift": 0.0, "PBE0-D3(BJ) zero-point energy": -12.5, "heating to 298 K": 1.7}, "PBE0-D3(BJ)_entropy_at_298_K_J_per_mol_K": 183, "ωB97M-V_Gibbs_energy_at_1_bar_kJ_per_mol": {"298 K": 347, "500 K": 308, "700 K": 270}, "D3(BJ)_dispersion's_part_of_PBE0's_value_kJ_per_mol": 9.9}, "the_broken_bond_in_PBE0-D3(BJ)": {"ligand": "Cp", "binds": "by 5 of its 5 possible donor atoms", "distances_Å": {"Ca–C": [2.615, 2.615, 2.615, 2.616, 2.616]}, "sum_of_those_bonds'_orders": 0.38, "ligand's_intrinsic_charge_e": -0.95, "ligand's_Bader_charge_e": -0.76, "electronic_energy_to_part_the_unrelaxed_fragments_kJ_per_mol": 412, "their_relaxation_afterwards_kJ_per_mol": {"the rest": 0, "the ligand": -18}}, "ceilings_on_the_rate": {"method": "A rough ceiling, as no path was searched: the equilibrium constant, times the rate at which the two products would rejoin if every collision of hard spheres 5 Å across did so, and at most kT/h. A barrier to rejoining, a change of spin or the need to line up makes the real rate lower, perhaps by powers of ten. It's the forward rate alone, in the high-pressure limit, so a small molecule at a reactor's pressure can be far slower, and a surface far faster. The rates aren't checked against measurements, and an error of 10 kJ/mol changes one 8-fold at 300 °C. The methods share their entropies, whose error can be tenfold too, and isn't in the spread.", "200 °C": {"log10_of_the_rate_per_s": {"PBE0-D3(BJ)": -22.8, "r²SCAN-D4": -22.7, "ωB97M(2)": -23.3, "CCSD(T)": -24.2}, "spread_across_methods_in_powers_of_ten": 2.1, "in_ωB97M-V": {"set_by": "the products' parting", "ΔH_kJ_per_mol": 401, "log10_of_the_prefactor_of_exp(−ΔH/RT)_per_s": 19.4}}, "300 °C": {"log10_of_the_rate_per_s": {"PBE0-D3(BJ)": -15.4, "r²SCAN-D4": -15.3, "ωB97M(2)": -15.8, "CCSD(T)": -16.6}, "spread_across_methods_in_powers_of_ten": 1.8, "in_ωB97M-V": {"set_by": "the products' parting", "ΔH_kJ_per_mol": 400, "log10_of_the_prefactor_of_exp(−ΔH/RT)_per_s": 19.3}}, "400 °C": {"log10_of_the_rate_per_s": {"PBE0-D3(BJ)": -10.2, "r²SCAN-D4": -10.1, "ωB97M(2)": -10.6, "CCSD(T)": -11.2}, "spread_across_methods_in_powers_of_ten": 1.5, "in_ωB97M-V": {"set_by": "the products' parting", "ΔH_kJ_per_mol": 398, "log10_of_the_prefactor_of_exp(−ΔH/RT)_per_s": 19.3}}}, "species": [{"species": "CaCp2", "name": "bis(cyclopentadienyl)calcium", "formula": "C10H10Ca", "spin": "singlet", "starts_relaxed": {"by the learned potential": 32, "by DFT, until clearly higher": 1}, "in_PBE0-D3(BJ)": {"bonds_to_the_centre": [{"ligand": "Cp", "count": 2, "binds": "by 5 of its 5 possible donor atoms", "distances_Å": {"Ca–C": [2.615, 2.615, 2.615, 2.616, 2.616]}, "sum_of_those_bonds'_orders": 0.38, "ligand's_intrinsic_charge_e": -0.95}], "angles_degrees": {"Cp–Ca–Cp": [179]}, "centre's_charge_e": {"intrinsic": 1.9, "Bader": 1.51}, "dipole_moment_D": 0.06, "highest_filled_level_eV": -6.33, "orbital_gap_eV": 5.65, "zero_point_energy_kJ_per_mol": 436.7, "entropy_at_298_K_J_per_mol_K": 405, "strongest_harmonic_infrared_bands_[cm⁻¹,km/mol]": [[264, 5], [381, 106], [780, 469], [1035, 94], [3233, 28]], "atoms_Å": "Ca 0.000 0.000 0.000; C 2.317 -0.862 -0.856; C 2.360 0.542 -0.989; C 2.352 1.103 0.305; C 2.303 0.046 1.238; C 2.281 -1.168 0.521; H 2.346 -1.578 -1.665; H 2.428 1.089 -1.919; H 2.412 2.156 0.540; H 2.319 0.148 2.315; H 2.278 -2.160 0.951; C -2.332 -0.711 -0.946; C -2.379 -0.995 0.435; C -2.346 0.231 1.133; C -2.279 1.272 0.183; C -2.270 0.690 -1.102; H -2.376 -1.438 -1.746; H -2.464 -1.977 0.879; H -2.401 0.352 2.206; H -2.274 2.331 0.401; H -2.259 1.224 -2.041"}}, {"species": "CaCp", "name": "(cyclopentadienyl)calcium", "formula": "C5H5Ca", "spin": "doublet", "⟨S²⟩_in_ωB97M-V": 0.75, "starts_relaxed": {"by the learned potential": 24, "by DFT, until clearly higher": 1}, "in_PBE0-D3(BJ)": {"bonds_to_the_centre": [{"ligand": "Cp", "count": 1, "binds": "by 5 of its 5 possible donor atoms", "distances_Å": {"Ca–C": [2.601, 2.601, 2.601, 2.602, 2.602]}, "sum_of_those_bonds'_orders": 0.42, "ligand's_intrinsic_charge_e": -0.97}], "centre's_charge_e": {"intrinsic": 0.97, "Bader": 0.77}, "centre's_intrinsic_spin_population": 0.97, "dipole_moment_D": 0.43, "highest_filled_level_eV": -3.76, "orbital_gap_eV": 2.24, "zero_point_energy_kJ_per_mol": 218.8, "entropy_at_298_K_J_per_mol_K": 302, "strongest_harmonic_infrared_bands_[cm⁻¹,km/mol]": [[320, 39], [791, 256], [1036, 18], [1163, 6], [1480, 5]], "atoms_Å": "Ca 0.000 0.000 0.000; C 1.258 0.587 -2.200; C 1.081 1.811 -1.524; C -0.298 2.102 -1.503; C -0.974 1.058 -2.168; C -0.012 0.122 -2.599; H 2.204 0.104 -2.403; H 1.867 2.431 -1.117; H -0.755 2.985 -1.077; H -2.039 1.000 -2.340; H -0.210 -0.780 -3.160"}}, {"species": "Cp", "name": "cyclopentadienyl radical", "formula": "C5H5", "smiles": "[CH]1C=CC=C1", "spin": "doublet", "⟨S²⟩_in_ωB97M-V": 0.767}], "run_times": ["search over shapes, conformers and spins, with the learned potential OrbMol-v2, 3 runs (10 to 21 atoms): 20 to 61 s each on 4 vCPUs (AMD EPYC, Intel Xeon).", "PBE0-D3(BJ) relaxations and vibrations, in the DFT code (21 atoms): 175 s on 8 vCPUs (AMD EPYC).", "single points in four functionals, with PBE0's charges and bond orders, in the DFT code (21 atoms): 170 s on 8 vCPUs (AMD EPYC).", "PBE0-D3(BJ) relaxations and vibrations, in the DFT code, 2 runs (10 to 11 atoms): 28 to 209 s each on 4 vCPUs (AMD EPYC).", "single points in four functionals, with PBE0's charges and bond orders, in the DFT code, 2 runs (10 to 11 atoms): 54 to 277 s each on 4 vCPUs (AMD EPYC).", "CCSD(T) in a triple-zeta basis, and MP2 in a quadruple-zeta one, in the DFT code (21 atoms): 495 s on 32 vCPUs (Intel Xeon).", "CCSD(T) in a triple-zeta basis, and MP2 in a quadruple-zeta one, in the DFT code (11 atoms): 187 s on 16 vCPUs (AMD EPYC).", "CCSD(T) in a triple-zeta basis, and MP2 in a quadruple-zeta one, in the DFT code (10 atoms): 66 s on 8 vCPUs (AMD EPYC).", "PBE0-D3(BJ) single points of the two unrelaxed fragments, in the DFT code (11 atoms): 12 s on 8 vCPUs (AMD EPYC)."]}